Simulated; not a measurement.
{"formula": "As1.75Ni0.25Se3", "space_group": "P2_1/c", "property": "random alloy", "of": {"alloy": "(As1-xNix)2Se3", "x": 0.125}, "method": {"name": "r²SCAN+rVV10 on a special quasirandom cell of 60 atoms, at 0 K and without the entropy of mixing", "program": "The DFT code, and icet 4.0 for the arrangement", "known_error": "We have no test on such alloys, and in our tests on eight alloys of two metals, the mixing energy missed the measured or fitted one by 17 meV per atom on average, and by 48 in Cu–Au."}, "notes": ["In our tests on metals, r²SCAN made strong magnets' moments 14% too large on average, and gave moments to many that have no magnetic order, which can also shift a mixing energy.", "Without a U, r²SCAN's gap in a compound with moments on an open d shell can be several times too narrow, or missing.", "The cell holds only 3 Ni atoms, so it is a rough stand-in for a random alloy.", "The distances are means over each shared site's 3 nearest atoms.", "Ni could take 2 kinds of site, and which it prefers wasn't sought."], "caution": "Some of these results are doubtful; see the notes after them.", "structure": {"cell": {"a": 4.157, "b": 9.904, "c": 12.801, "beta": 108.01}, "sites": [[{"As": 0.875, "Ni": 0.125}, "4e", 0.0702, 0.1859, 0.4884], [{"As": 0.875, "Ni": 0.125}, "4e", 0.3498, 0.1923, 0.7636], ["Se", "4e", 0.1404, 0.607, 0.604], ["Se", "4e", 0.3259, 0.0986, 0.356], ["Se", "4e", 0.4537, 0.7035, 0.3793]], "relaxed_in": "r²SCAN+rVV10", "starting_structure": "one between the relaxed As2Se3 and Ni2Se3, both begun in the structure of As2Se3, which is a measured one from the Crystallography Open Database"}, "values": {"mixing_energy_meV_per_atom": 60.5, "interaction_parameter_eV_per_shared_site": 1.382, "formation_energy_eV_per_atom": -0.092, "net_spin_moment_μB_per_atom": 0.05, "mean_sizes_of_spin_moments_in_atomic_spheres_μB": {"Ni": 0.78}, "density_g_per_cm3": 5.08, "volume_Å3_per_atom": 25.01, "volume_above_vegards_law_percent": -0.4, "mean_nearest_neighbour_distances_Å": {"As–Se": 2.44, "Ni–Se": 2.38}}, "ground_state": {"method": "r²SCAN+rVV10", "program": "dft", "energy_above_hull_meV_per_atom": 76}, "notes_on_the_results": {"notes": ["The cell has no gap in r²SCAN+rVV10, so HSE06 wasn't run.", "Ni2Se3 relaxes far from this structure, into space group Pnnm, and the mixing energy and Vegard's law are taken from that form.", "Among measured and predicted phases the hull is of As2Se3 (P2_1/c), NiSe2 (Pa-3) and NiAsSe (P2_13), and lies 16 meV per atom below those end members.", "The mixing energy takes the end members on the cell's own k-points, and would be 60.4 meV per atom with them on their usual meshes. In our tests on small cells of metals, the k-points left errors of up to 4 meV per atom in the mixing energy.", "Neither end member was found to have moments, and the cell was started with parallel spins on Ni. Another cell, which was started without spin, gave a mixing energy of 68.0 meV per atom, at x = 0.125. No other start was tried, so a lower state may exist.", "The structure is the supercell's average, in As2Se3's symmetry, and the atoms lie up to 0.72 Å from its sites. A learned potential took the relaxation's first steps, and DFT finished it.", "The formation energy is relative to grey As, ferromagnetic fcc Ni and trigonal Se."]}, "run_times": {"this_property": ["r²SCAN+rVV10 single point (20 atoms, 20 k-points, spin-polarised): 17 s on 16 vCPUs (Intel Xeon).", "r²SCAN+rVV10 relaxation, 2 runs (20 atoms): 19 s (84 k-points, 2 steps) and 22 s (20 k-points, 9 steps) on 16 vCPUs.", "r²SCAN+rVV10 single point with band energies, 3 runs (20 atoms, 20 k-points): from 13 s (bands at 61 k-points) to 19 s (bands at 51 k-points) on 16 vCPUs, summing to 45 s.", "The learned potential PET-OMat, first guess at the structure, which DFT may not use (20 atoms): 12 s on 4 vCPUs (AMD EPYC).", "r²SCAN+rVV10 single point, 22 runs: from 9 s (20 atoms, 108 k-points, light settings) to 6.1 min (60 atoms, 60 k-points, spin-polarised) on 16 vCPUs, summing to 18 min.", "r²SCAN+rVV10 relaxation, 8 runs: from 20 s (20 atoms, 40 k-points, spin-polarised, 4 steps) to 8.3 min (60 atoms, 36 k-points, spin-polarised, 5 steps) on 16 vCPUs, summing to 18 min.", "r²SCAN+rVV10 single point with band energies, 4 runs: from 31 s (20 atoms, 126 k-points, bands at 138 k-points) to 20 min (60 atoms, 60 k-points, bands at 128 k-points, spin-polarised) on 16 vCPUs (AMD EPYC), summing to 42 min.", "The learned potential PET-OMat, relaxations of the shaken end members, with the choice of their supercell (60 atoms): 99 s on 4 vCPUs (AMD EPYC).", "icet and the learned potential PET-OMat, search for a special quasirandom structure, and its relaxation to start DFT from (60 atoms): 2.2 min on 4 vCPUs (AMD EPYC).", "r²SCAN+rVV10 relaxation, unconverged, 4 runs (60 atoms, 36 k-points): from 4.2 min (6 steps) to 14 min (spin-polarised, 7 steps) on 16 vCPUs (AMD EPYC), summing to 34 min.", "Together these used 31 vCPU-hours.", "Its runs, timed or not, include those on its pure end members."]}}